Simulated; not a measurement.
{"formula": "TiPt9In2", "space_group": "P4/mmm", "property": "Bader charges", "method": {"name": "r²SCAN, with Bader's analysis of the density", "program": "our DFT code", "known_error": "In our tests on over 100 crystals, our DFT code's and VASP's mean charges of an element differed by 0.01 e in the median, and by about 0.3 e at most, in perchlorates, where our DFT code's match a calculation with all the electrons."}, "notes": ["Sites are numbered by element in the order of the structure's list, and are given only where an element's atoms differ by 0.05 e or more.", "A Bader charge is not an oxidation state: in a salt it's usually smaller, and in an alloy it also counts how the atoms share the space.", "Our own script averages the atoms' charges, and gives any maximum of the density on a bond between two like atoms of a non-metal or metalloid to those atoms.", "Electrons between the atoms, as in an electride, count as an atom's unless the density has a maximum there.", "The values leave out spin–orbit coupling."], "values": {"mean_charges_e": {"Ti": 1.71, "Pt": -0.44, "In": 1.12}, "charges_of_unlike_sites_e": {"Pt1": -0.44, "Pt2": -0.39, "Pt3": -0.43, "Pt4": -0.47}, "mean_basin_volumes_Å3": {"Ti": 8.7, "Pt": 17.2, "In": 12.8}}, "structure": {"cell": {"a": 3.982, "c": 11.945}, "sites": [["Ti", "1a", 0, 0, 0], ["Pt", "1c", 0.5, 0.5, 0], ["Pt", "2e", 0, 0.5, 0.5], ["Pt", "2h", 0.5, 0.5, 0.3291], ["Pt", "4i", 0, 0.5, 0.157], ["In", "2g", 0, 0, 0.3322]], "relaxed_in": "r²SCAN", "starting_structure": "a calculated one from the Alexandria database"}, "ground_state": {"method": "r²SCAN", "program": "our DFT code", "energy_above_hull_meV_per_atom": 0, "magnetic_order": "none"}, "run_times": {"this_property": ["Our DFT code, r²SCAN single point with Bader charges (12 atoms, 486 k-points): 39 s on 4 vCPUs (AMD EPYC)."]}}